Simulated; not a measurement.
{"formula": "TbGa", "space_group": "Cmcm", "property": "electric field gradients and quadrupole couplings", "method": {"name": "r²SCAN", "program": "our DFT code", "known_error": "In our tests on 74 crystals, none a known magnet or with a U, 83 quadrupole couplings lay typically 10% from the measured ones, but small ones can be far off, and in four salts with nearly degenerate d orbitals Fe's Mössbauer splittings were mostly 1.6 to 3 times too large."}, "notes": ["The gradients are for atoms at rest. Vzz is the tensor's principal value of largest size. A coupling is the size of eQVzz/h, for the isotope's tabulated quadrupole moment Q (Stone, IAEA, INDC(NDS)-0833, 2021).", "The gradients are those of the magnetic state, whose order, uneven filling of the orbitals or slight distortion can give a site a gradient or an asymmetry that the structure's symmetry forbids. Where it makes a site's atoms differ, the largest is given. An NQR line leaves out the hyperfine field of that order, which would split it.", "In our tests on five metals of lanthanides with 4f in the core, each relaxed in both codes, our DFT code's and VASP's gradients at atoms other than the lanthanide and Pt differed by up to a quarter, and small ones and their asymmetries by more.", "Any hyperfine field from the 4f moments of Tb is left out.", "The remaining notes are on the crystal's structure and ground state.", "Tb is calculated as trivalent, with its 4f electrons held in the core, so their moment and levels are left out. Its PAW file is pslibrary's, regenerated with an added f projector that was set by agreement with VASP."], "caution": "Some of these results are doubtful; see the notes after them.", "values": {"sites": {"Tb": {"Vzz_1e21_V_per_m2": null}, "Ga": {"Vzz_1e21_V_per_m2": 3.38, "asymmetry": 0.92, "Vzz_axis": "along c", "isotope": "69Ga", "quadrupole_coupling_size_MHz": 14.0, "highest_NQR_line_MHz": 7.93}}}, "structure": {"cell": {"a": 4.334, "b": 10.894, "c": 4.069}, "sites": [["Tb", "4c", 0, 0.1392, 0.25], ["Ga", "4c", 0, 0.4261, 0.25]], "relaxed_in": "r²SCAN", "starting_structure": "a measured one from the Crystallography Open Database"}, "ground_state": {"method": "r²SCAN", "program": "our DFT code", "energy_above_hull_meV_per_atom": 0, "magnetic_order_without_4f_moments": "ferromagnetic"}, "notes_on_the_results": {"notes": ["In 10²¹ V/m², Vzz comes out as +3.49 (asymmetry 0.43) at Tb. That isn't given as a value, since the 4f electrons are frozen as a round shell, which leaves out their own gradient.", "By Löwdin's projections, Ga's p orbital along the axis of Vzz holds 0.74 electrons, and the two across it 0.91 each on average. These counts move charge from anions to cations, so they compare only between sites with like neighbours, and to about 0.03 electron. In our tests an imbalance of under 0.2 electron followed the gradient poorly.", "Where the asymmetry is near 1, Vzz's sign and axis say little.", "The remaining notes are on the crystal's structure and ground state.", "DFT often gives a metal weak moments, outside its 4f shells, that the real one lacks, so this one's may not be real."]}, "run_times": {"this_property": ["Our DFT code, r²SCAN single point with electric field gradients, 2 runs (4 atoms, spin-polarised): 37 s (4,000 k-points) and 98 s (10,752 k-points) on 16 vCPUs (AMD EPYC).", "Our DFT code, r²SCAN single point (4 atoms, 2,160 k-points, spin-polarised): 36 s on 16 vCPUs (AMD EPYC).", "Together these used 46 vCPU-minutes."]}}